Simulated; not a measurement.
{"material": "amorphous Si₅₄B₄₀Li₆ oxide", "nominal_atomic_percent": {"B": 14.76, "Li": 2.21, "O": 63.1, "Si": 19.93}, "how_its_cells_were_made": "The learned potential PET-MAD-S 1.6 cooled 6 melts of about 100 atoms (starting temperature 4100 to 4500 K) at 110 to 120 K/ps, with its pressure corrected to DFT's, to 45% of their starting temperature, and then to 300 K in a few ps. VASP, in r²SCAN+rVV10 without spin, then relaxed each glass's atoms and volume at 0 K. Springs kept the hot anions from pairing. So fast a quench leaves more disorder than a real glass has, and the composition may really crystallise or unmix.", "cell": "Number 1 of 6. One cell's values scatter about the glass's.", "atoms_in_the_cell": {"B": 14, "Li": 2, "O": 62, "Si": 20}, "structure": {"method": "A learned potential's quench, last relaxed in r²SCAN+rVV10 by our DFT code.", "cubic_cell_side_angstrom": 10.836, "positions_angstrom": {"B": [[5.92, 6.31, 2.95], [10.58, 4.11, 2.31], [7.92, 0.28, 8.12], [5.51, 4.83, 4.86], [0.27, 2.79, 7.87], [2.7, 3.92, 9.64], [2.39, 6.65, 1.53], [1.84, 10.83, 0.53], [1.52, 4.17, 4.03], [6.35, 10.32, 1.63], [7.48, 2.7, 4.48], [1.7, 4.16, 0.95], [4.73, 7.15, 0.99], [3.4, 10.54, 7.29]], "Li": [[10.49, 1.84, 0.67], [9.86, 10.23, 0.76]], "O": [[8.84, 1.17, 0.96], [0.51, 3.55, 1.29], [2.41, 9.97, 10.39], [5.71, 6.05, 4.28], [7.31, 2.48, 5.83], [1.34, 3.07, 7.06], [6.65, 10.62, 0.34], [5.07, 10.25, 2.06], [2.97, 9.39, 7.88], [2.21, 6.35, 7.04], [4.12, 1.29, 3.65], [1.83, 7.82, 4.94], [6.72, 10.38, 5.07], [6.63, 0.16, 7.7], [4.91, 3.83, 4.11], [9.21, 0.12, 4.2], [5.54, 4.74, 10.1], [0.22, 4.21, 3.58], [8.95, 6.34, 3.9], [3.42, 6.94, 0.67], [3.34, 3.16, 8.7], [2.54, 3.5, 0.1], [0.52, 9.58, 3.5], [0.39, 9.8, 8.49], [9.78, 8.37, 0.01], [9.33, 4.52, 2.0], [8.93, 10.67, 7.3], [7.36, 10.09, 2.55], [9.6, 8.58, 5.15], [6.99, 5.74, 2.29], [8.21, 0.83, 9.31], [5.05, 7.14, 2.32], [10.68, 6.32, 5.9], [2.01, 5.2, 4.77], [4.12, 6.62, 8.75], [3.7, 2.64, 6.0], [8.41, 4.43, 7.26], [10.71, 1.52, 8.04], [5.91, 4.67, 6.15], [8.15, 4.21, 9.85], [5.65, 7.25, 10.82], [7.82, 3.97, 4.1], [2.1, 5.12, 9.36], [3.12, 9.66, 3.58], [6.66, 6.46, 8.47], [10.52, 3.79, 8.59], [7.29, 1.7, 3.59], [4.45, 10.53, 6.42], [0.29, 10.6, 5.97], [2.71, 0.45, 1.53], [8.11, 6.87, 6.34], [8.34, 8.36, 8.52], [1.66, 7.67, 9.25], [6.38, 3.12, 8.23], [0.59, 0.34, 0.48], [2.73, 0.86, 7.62], [9.64, 6.18, 9.06], [1.86, 7.61, 2.33], [6.19, 8.57, 6.91], [6.58, 2.34, 10.77], [2.33, 3.12, 3.75], [1.87, 5.39, 1.55]], "Si": [[3.73, 0.03, 2.68], [9.17, 4.65, 8.68], [10.54, 0.02, 7.47], [6.64, 3.58, 9.77], [8.27, 5.13, 3.08], [7.29, 7.59, 7.5], [9.33, 7.67, 9.57], [9.34, 7.01, 5.31], [6.0, 10.13, 6.49], [2.53, 6.47, 8.6], [2.82, 2.44, 7.32], [1.83, 9.28, 9.06], [1.87, 8.66, 3.56], [10.34, 9.94, 4.7], [7.0, 3.7, 6.86], [5.46, 6.27, 9.53], [1.45, 6.43, 5.66], [3.78, 2.69, 4.38], [7.63, 0.13, 3.87], [7.62, 1.06, 10.83]]}}, "density": {"method": "The volume that VASP's r²SCAN+rVV10 gave after the learned potential's quench.", "known_error": "It was 4% from the measured density (root mean square) in 45 oxide glasses and dense films.", "g_per_cm3": 2.24}, "thermal_conductivity": {"method": "Calculated by the harmonic theory of Allen and Feldman, in r²SCAN+rVV10 without spin, by our plane-wave PAW DFT code. That relaxed the cell's atoms again at its volume, to 0.003 eV/Å, and found its force constants by perturbation theory, at 500 eV and Γ. They were interpolated to 4×4×4 wavevectors, with the long-ranged forces of the Born charges. A mode's diffusivity sums its couplings to the others by the heat flux, and we gave that sum's delta function a Gaussian's standard deviation of 1.7 meV, which is four spacings of the lower half of the modes. The modes have Bose–Einstein statistics, and the structure is frozen at every temperature. Anharmonicity, the long free paths of sound waves, any electrons' heat and a film's interfaces are left out.", "known_error": "It usually reads low, and it failed its check on films. For about 55 bulk oxide glasses at room temperature, it gave a median 0.8 of the measured value, and 0.65 to 1.1 for eight in ten. About a quarter of those were measured as diffusivities, which we multiplied by our own heat capacities. For 19 oxide and nitride films the median was 0.8 too, but that range was 0.5 to 1.6, and it predicted the changes between one laboratory's films no better than assuming none. In–Zn and In–Ga–Zn oxides read 0.45 to 0.75, and no oxide of Hf or Zr could be checked. Other temperatures are nearly unchecked, and the cold values can be much lower still, as Si₃N₄'s was at 100 K.", "at_300_k_w_per_m_k": 0.825, "along_x_y_and_z_at_300_k_w_per_m_k": [0.816, 0.815, 0.845], "by_temperature_w_per_m_k": {"100 K": 0.403, "150 K": 0.561, "200 K": 0.675, "250 K": 0.76, "300 K": 0.825, "400 K": 0.918, "500 K": 0.98, "600 K": 1.02}}, "dielectric_response": {"method": "Perturbation theory in r²SCAN+rVV10 by our DFT code, on a shifted 2×2×2 mesh, with the ions' part from the harmonic modes at Γ. One soft mode can dominate that part in a cell.", "known_error": "These weren't themselves checked against measurements. In 356 oxide cells both constants were a median 2% above those of a method in VASP, whose static constant erred by about 25% against measured oxides. That one was 1.6 to 1.8 times too high for five of nine films with much La or Zr, and only 0.4 to 0.6 of the four highest measured constants, those of Nb₂O₅, SrTa₂O₆, LaLuO₃ and a bismuth borate.", "electronic_dielectric_constant": 2.26, "static_dielectric_constant": 4.05, "mean_born_charges_e": {"B": 2.24, "Li": 1.06, "O": -1.59, "Si": 3.26}}, "run_times": ["r²SCAN+rVV10 relaxation, perturbation theory with a field and Allen–Feldman sums in our DFT code (98 atoms): 333 s on 16 vCPUs (AMD EPYC)."]}